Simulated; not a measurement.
{"series": "dissociative adsorption, as the face changes (reaction: Si₂H₆(g) → SiH₃* + SiH₃*; crystal: Ge; cover of the other sites: H)", "what_changes": "the face", "about": "These values are gathered from the members' own records, and the series may have further members that aren't given here. A pair of members is compared in the methods that have both. The methods disagree on it if two put it in opposite orders, each by more than any stated margin, and it's otherwise too close to tell if one is within that margin. Signs are counted likewise. A percentage is null where the mean size is within the margin. Agreement between methods doesn't show that they're right.", "quantities": [{"quantity": "the barrier from the lowest earlier minimum on the surface to the saddle, in eV", "methods_and_checks": ["Plane-wave PAW DFT on slabs in the DFT code, with no zero-point terms. A learned potential proposed the structures, r²SCAN+rVV10 converged them, and any other method is a single point on those. This sort of step missed our check against measurements. Against 3 measured activation energies of hydrides' and HCl's sticking on Si(001) and Ge(001), with zero-point terms added and the lowest of our mechanisms for each, r²SCAN+rVV10 was off by 0.33 eV on average (98% of their mean size), and too low in each. On the same structures the error was 0.26 eV (77%) in HSE06-D3(BJ), 0.21 eV (62%) in rev-vdW-DF2, 0.19 eV (57%) in RPBE. An apparent activation energy of sticking is only a rough measure of the saddle's energy from the gas. RPBE has no dispersion term, so can put a state that dispersion binds, as it does a large adsorbed molecule, far too high. The methods' agreement is therefore also counted without it. A value “on a cluster” is a hybrid's on the slab, corrected to the named method on a cluster that is cut from it, and so isn't independent of that hybrid's."], "members": [{"member": "(001)-2×1, at the two atoms of one dimer (bare Ge and bare Ge)", "r²SCAN+rVV10": 0.34, "HSE06-D3(BJ)": 0.29, "rev-vdW-DF2": 0.38, "RPBE": 0.62, "ωB97M-V on a cluster": 0.34}, {"member": "(110), at two bonded surface atoms (bare Ge and bare Ge)", "r²SCAN+rVV10": 0.78, "CCSD(T) on a cluster": 0.95, "HSE06-D3(BJ)": 0.79, "rev-vdW-DF2": 0.92, "RPBE": 0.99, "ωB97M-V on a cluster": 0.96}], "agreement": {"margin": 0.03, "all methods but RPBE and ωB97M-V on a cluster and CCSD(T) on a cluster": {"on_each_member's_sign": {"agree": 2, "disagree": 0}, "on_each_pair's_order": {"agree": 1, "disagree": 0}}, "all methods": {"on_each_member's_sign": {"agree": 2, "disagree": 0}, "on_each_pair's_order": {"agree": 1, "disagree": 0}}, "HSE06-D3(BJ) against r²SCAN+rVV10": {"on_each_member's_sign": {"agree": 2, "disagree": 0}, "on_each_pair's_order": {"agree": 1, "disagree": 0}, "mean_difference": -0.02, "mean_absolute_difference_as_percent_of_the_mean_size": 5.4, "mean_absolute_difference_in_changes_between_members_as_percent_of_their_mean_size": 13.6}, "rev-vdW-DF2 against r²SCAN+rVV10": {"on_each_member's_sign": {"agree": 2, "disagree": 0}, "on_each_pair's_order": {"agree": 1, "disagree": 0}, "mean_difference": 0.09, "mean_absolute_difference_as_percent_of_the_mean_size": 16.1, "mean_absolute_difference_in_changes_between_members_as_percent_of_their_mean_size": 22.7}, "RPBE against r²SCAN+rVV10": {"on_each_member's_sign": {"agree": 2, "disagree": 0}, "on_each_pair's_order": {"agree": 1, "disagree": 0}, "mean_difference": 0.245, "mean_absolute_difference_as_percent_of_the_mean_size": 43.7, "mean_absolute_difference_in_changes_between_members_as_percent_of_their_mean_size": 15.9}, "ωB97M-V on a cluster against r²SCAN+rVV10": {"on_each_member's_sign": {"agree": 2, "disagree": 0}, "on_each_pair's_order": {"agree": 1, "disagree": 0}, "mean_difference": 0.09, "mean_absolute_difference_as_percent_of_the_mean_size": 16.1, "mean_absolute_difference_in_changes_between_members_as_percent_of_their_mean_size": 40.9}}}, {"quantity": "the largest rise on the whole way from the reactants to the products, any desorption included, in eV", "methods_and_checks": ["Plane-wave PAW DFT on slabs in the DFT code, with no zero-point terms. A learned potential proposed the structures, r²SCAN+rVV10 converged them, and any other method is a single point on those. This sort of step missed our check against measurements. Against 3 measured activation energies of hydrides' and HCl's sticking on Si(001) and Ge(001), with zero-point terms added and the lowest of our mechanisms for each, r²SCAN+rVV10 was off by 0.33 eV on average (98% of their mean size), and too low in each. On the same structures the error was 0.26 eV (77%) in HSE06-D3(BJ), 0.21 eV (62%) in rev-vdW-DF2, 0.19 eV (57%) in RPBE. An apparent activation energy of sticking is only a rough measure of the saddle's energy from the gas. RPBE has no dispersion term, so can put a state that dispersion binds, as it does a large adsorbed molecule, far too high. The methods' agreement is therefore also counted without it. A value “on a cluster” is a hybrid's on the slab, corrected to the named method on a cluster that is cut from it, and so isn't independent of that hybrid's."], "members": [{"member": "(001)-2×1, at the two atoms of one dimer (bare Ge and bare Ge)", "r²SCAN+rVV10": 0.34, "HSE06-D3(BJ)": 0.29, "rev-vdW-DF2": 0.38, "RPBE": 0.81, "ωB97M-V on a cluster": 0.34}, {"member": "(110), at two bonded surface atoms (bare Ge and bare Ge)", "r²SCAN+rVV10": 0.78, "CCSD(T) on a cluster": 0.95, "HSE06-D3(BJ)": 0.79, "rev-vdW-DF2": 0.92, "RPBE": 1.23, "ωB97M-V on a cluster": 0.96}], "agreement": {"margin": 0.03, "all methods but RPBE and ωB97M-V on a cluster and CCSD(T) on a cluster": {"on_each_member's_sign": {"agree": 2, "disagree": 0}, "on_each_pair's_order": {"agree": 1, "disagree": 0}}, "all methods": {"on_each_member's_sign": {"agree": 2, "disagree": 0}, "on_each_pair's_order": {"agree": 1, "disagree": 0}}, "HSE06-D3(BJ) against r²SCAN+rVV10": {"on_each_member's_sign": {"agree": 2, "disagree": 0}, "on_each_pair's_order": {"agree": 1, "disagree": 0}, "mean_difference": -0.02, "mean_absolute_difference_as_percent_of_the_mean_size": 5.4, "mean_absolute_difference_in_changes_between_members_as_percent_of_their_mean_size": 13.6}, "rev-vdW-DF2 against r²SCAN+rVV10": {"on_each_member's_sign": {"agree": 2, "disagree": 0}, "on_each_pair's_order": {"agree": 1, "disagree": 0}, "mean_difference": 0.09, "mean_absolute_difference_as_percent_of_the_mean_size": 16.1, "mean_absolute_difference_in_changes_between_members_as_percent_of_their_mean_size": 22.7}, "RPBE against r²SCAN+rVV10": {"on_each_member's_sign": {"agree": 2, "disagree": 0}, "on_each_pair's_order": {"agree": 1, "disagree": 0}, "mean_difference": 0.46, "mean_absolute_difference_as_percent_of_the_mean_size": 82.1, "mean_absolute_difference_in_changes_between_members_as_percent_of_their_mean_size": 4.5}, "ωB97M-V on a cluster against r²SCAN+rVV10": {"on_each_member's_sign": {"agree": 2, "disagree": 0}, "on_each_pair's_order": {"agree": 1, "disagree": 0}, "mean_difference": 0.09, "mean_absolute_difference_as_percent_of_the_mean_size": 16.1, "mean_absolute_difference_in_changes_between_members_as_percent_of_their_mean_size": 40.9}}}, {"quantity": "the saddle's energy from the gas, in eV", "methods_and_checks": ["Plane-wave PAW DFT on slabs in the DFT code, with no zero-point terms. A learned potential proposed the structures, r²SCAN+rVV10 converged them, and any other method is a single point on those. This sort of step missed our check against measurements. Against 3 measured activation energies of hydrides' and HCl's sticking on Si(001) and Ge(001), with zero-point terms added and the lowest of our mechanisms for each, r²SCAN+rVV10 was off by 0.33 eV on average (98% of their mean size), and too low in each. On the same structures the error was 0.26 eV (77%) in HSE06-D3(BJ), 0.21 eV (62%) in rev-vdW-DF2, 0.19 eV (57%) in RPBE. An apparent activation energy of sticking is only a rough measure of the saddle's energy from the gas. RPBE has no dispersion term, so can put a state that dispersion binds, as it does a large adsorbed molecule, far too high. The methods' agreement is therefore also counted without it. A value “on a cluster” is a hybrid's on the slab, corrected to the named method on a cluster that is cut from it, and so isn't independent of that hybrid's."], "members": [{"member": "(001)-2×1, at the two atoms of one dimer (bare Ge and bare Ge)", "r²SCAN+rVV10": -0.09, "HSE06-D3(BJ)": -0.3, "rev-vdW-DF2": -0.02, "RPBE": 0.81, "ωB97M-V on a cluster": -0.2}, {"member": "(110), at two bonded surface atoms (bare Ge and bare Ge)", "r²SCAN+rVV10": 0.39, "CCSD(T) on a cluster": 0.5, "HSE06-D3(BJ)": 0.21, "rev-vdW-DF2": 0.58, "RPBE": 1.23, "ωB97M-V on a cluster": 0.46}], "agreement": {"margin": 0.03, "all methods but RPBE and ωB97M-V on a cluster and CCSD(T) on a cluster": {"on_each_member's_sign": {"agree": 1, "disagree": 0, "too_close_to_tell": 1}, "on_each_pair's_order": {"agree": 1, "disagree": 0}}, "all methods": {"on_each_member's_sign": {"agree": 1, "disagree": 1}, "on_each_pair's_order": {"agree": 1, "disagree": 0}}, "HSE06-D3(BJ) against r²SCAN+rVV10": {"on_each_member's_sign": {"agree": 2, "disagree": 0}, "on_each_pair's_order": {"agree": 1, "disagree": 0}, "mean_difference": -0.195, "mean_absolute_difference_as_percent_of_the_mean_size": 81.2, "mean_absolute_difference_in_changes_between_members_as_percent_of_their_mean_size": 6.2}, "rev-vdW-DF2 against r²SCAN+rVV10": {"on_each_member's_sign": {"agree": 1, "disagree": 0, "too_close_to_tell": 1}, "on_each_pair's_order": {"agree": 1, "disagree": 0}, "mean_difference": 0.13, "mean_absolute_difference_as_percent_of_the_mean_size": 54.2, "mean_absolute_difference_in_changes_between_members_as_percent_of_their_mean_size": 25.0}, "RPBE against r²SCAN+rVV10": {"on_each_member's_sign": {"agree": 1, "disagree": 1}, "on_each_pair's_order": {"agree": 1, "disagree": 0}, "mean_difference": 0.87, "mean_absolute_difference_as_percent_of_the_mean_size": 362.5, "mean_absolute_difference_in_changes_between_members_as_percent_of_their_mean_size": 12.5}, "ωB97M-V on a cluster against r²SCAN+rVV10": {"on_each_member's_sign": {"agree": 2, "disagree": 0}, "on_each_pair's_order": {"agree": 1, "disagree": 0}, "mean_difference": -0.02, "mean_absolute_difference_as_percent_of_the_mean_size": 37.5, "mean_absolute_difference_in_changes_between_members_as_percent_of_their_mean_size": 37.5}}}, {"quantity": "the adsorption energy, in eV", "methods_and_checks": ["Plane-wave PAW DFT on slabs in the DFT code, with no zero-point terms. A learned potential proposed the structures, r²SCAN+rVV10 converged them, and any other method is a single point on those. This sort of step missed our check against measurements. Against 3 measured activation energies of hydrides' and HCl's sticking on Si(001) and Ge(001), with zero-point terms added and the lowest of our mechanisms for each, r²SCAN+rVV10 was off by 0.33 eV on average (98% of their mean size), and too low in each. On the same structures the error was 0.26 eV (77%) in HSE06-D3(BJ), 0.21 eV (62%) in rev-vdW-DF2, 0.19 eV (57%) in RPBE. An apparent activation energy of sticking is only a rough measure of the saddle's energy from the gas. RPBE has no dispersion term, so can put a state that dispersion binds, as it does a large adsorbed molecule, far too high. The methods' agreement is therefore also counted without it. A value “on a cluster” is a hybrid's on the slab, corrected to the named method on a cluster that is cut from it, and so isn't independent of that hybrid's."], "members": [{"member": "(001)-2×1, at the two atoms of one dimer (bare Ge and bare Ge)", "r²SCAN+rVV10": -0.43, "HSE06-D3(BJ)": -0.58, "rev-vdW-DF2": -0.39, "RPBE": 0.19, "ωB97M-V on a cluster": -0.53}, {"member": "(110), at two bonded surface atoms (bare Ge and bare Ge)", "r²SCAN+rVV10": -0.39, "CCSD(T) on a cluster": -0.46, "HSE06-D3(BJ)": -0.58, "rev-vdW-DF2": -0.35, "RPBE": 0.25, "ωB97M-V on a cluster": -0.5}], "agreement": {"margin": 0.03, "all methods but RPBE and ωB97M-V on a cluster and CCSD(T) on a cluster": {"on_each_member's_sign": {"agree": 2, "disagree": 0}, "on_each_pair's_order": {"agree": 0, "disagree": 0, "too_close_to_tell": 1}}, "all methods": {"on_each_member's_sign": {"agree": 0, "disagree": 2}, "on_each_pair's_order": {"agree": 0, "disagree": 0, "too_close_to_tell": 1}}, "HSE06-D3(BJ) against r²SCAN+rVV10": {"on_each_member's_sign": {"agree": 2, "disagree": 0}, "on_each_pair's_order": {"agree": 0, "disagree": 0, "too_close_to_tell": 1}, "mean_difference": -0.17, "mean_absolute_difference_as_percent_of_the_mean_size": 41.5, "mean_absolute_difference_in_changes_between_members_as_percent_of_their_mean_size": 100.0}, "rev-vdW-DF2 against r²SCAN+rVV10": {"on_each_member's_sign": {"agree": 2, "disagree": 0}, "on_each_pair's_order": {"agree": 1, "disagree": 0}, "mean_difference": 0.04, "mean_absolute_difference_as_percent_of_the_mean_size": 9.8, "mean_absolute_difference_in_changes_between_members_as_percent_of_their_mean_size": 0.0}, "RPBE against r²SCAN+rVV10": {"on_each_member's_sign": {"agree": 0, "disagree": 2}, "on_each_pair's_order": {"agree": 1, "disagree": 0}, "mean_difference": 0.63, "mean_absolute_difference_as_percent_of_the_mean_size": 153.7, "mean_absolute_difference_in_changes_between_members_as_percent_of_their_mean_size": 50.0}, "ωB97M-V on a cluster against r²SCAN+rVV10": {"on_each_member's_sign": {"agree": 2, "disagree": 0}, "on_each_pair's_order": {"agree": 0, "disagree": 0, "too_close_to_tell": 1}, "mean_difference": -0.105, "mean_absolute_difference_as_percent_of_the_mean_size": 25.6, "mean_absolute_difference_in_changes_between_members_as_percent_of_their_mean_size": 25.0}}}, {"quantity": "the reaction energy, in eV", "methods_and_checks": ["Plane-wave PAW DFT on slabs in the DFT code, with no zero-point terms. A learned potential proposed the structures, r²SCAN+rVV10 converged them, and any other method is a single point on those. This sort of step missed our check against measurements. Against 3 measured activation energies of hydrides' and HCl's sticking on Si(001) and Ge(001), with zero-point terms added and the lowest of our mechanisms for each, r²SCAN+rVV10 was off by 0.33 eV on average (98% of their mean size), and too low in each. On the same structures the error was 0.26 eV (77%) in HSE06-D3(BJ), 0.21 eV (62%) in rev-vdW-DF2, 0.19 eV (57%) in RPBE. An apparent activation energy of sticking is only a rough measure of the saddle's energy from the gas. RPBE has no dispersion term, so can put a state that dispersion binds, as it does a large adsorbed molecule, far too high. The methods' agreement is therefore also counted without it. A value “on a cluster” is a hybrid's on the slab, corrected to the named method on a cluster that is cut from it, and so isn't independent of that hybrid's."], "members": [{"member": "(001)-2×1, at the two atoms of one dimer (bare Ge and bare Ge)", "r²SCAN+rVV10": -2.11, "HSE06-D3(BJ)": -2.29, "rev-vdW-DF2": -1.74, "RPBE": -1.19, "ωB97M-V on a cluster": -2.27}, {"member": "(110), at two bonded surface atoms (bare Ge and bare Ge)", "r²SCAN+rVV10": -1.99, "CCSD(T) on a cluster": -2.2, "HSE06-D3(BJ)": -2.22, "rev-vdW-DF2": -1.57, "RPBE": -0.78, "ωB97M-V on a cluster": -2.18}], "agreement": {"margin": 0.03, "all methods but RPBE and ωB97M-V on a cluster and CCSD(T) on a cluster": {"on_each_member's_sign": {"agree": 2, "disagree": 0}, "on_each_pair's_order": {"agree": 1, "disagree": 0}}, "all methods": {"on_each_member's_sign": {"agree": 2, "disagree": 0}, "on_each_pair's_order": {"agree": 1, "disagree": 0}}, "HSE06-D3(BJ) against r²SCAN+rVV10": {"on_each_member's_sign": {"agree": 2, "disagree": 0}, "on_each_pair's_order": {"agree": 1, "disagree": 0}, "mean_difference": -0.205, "mean_absolute_difference_as_percent_of_the_mean_size": 10.0, "mean_absolute_difference_in_changes_between_members_as_percent_of_their_mean_size": 41.7}, "rev-vdW-DF2 against r²SCAN+rVV10": {"on_each_member's_sign": {"agree": 2, "disagree": 0}, "on_each_pair's_order": {"agree": 1, "disagree": 0}, "mean_difference": 0.395, "mean_absolute_difference_as_percent_of_the_mean_size": 19.3, "mean_absolute_difference_in_changes_between_members_as_percent_of_their_mean_size": 41.7}, "RPBE against r²SCAN+rVV10": {"on_each_member's_sign": {"agree": 2, "disagree": 0}, "on_each_pair's_order": {"agree": 1, "disagree": 0}, "mean_difference": 1.06, "mean_absolute_difference_as_percent_of_the_mean_size": 52.0, "mean_absolute_difference_in_changes_between_members_as_percent_of_their_mean_size": 241.7}, "ωB97M-V on a cluster against r²SCAN+rVV10": {"on_each_member's_sign": {"agree": 2, "disagree": 0}, "on_each_pair's_order": {"agree": 1, "disagree": 0}, "mean_difference": -0.175, "mean_absolute_difference_as_percent_of_the_mean_size": 8.5, "mean_absolute_difference_in_changes_between_members_as_percent_of_their_mean_size": 25.0}}}]}